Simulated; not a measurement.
{"formula": "Hf2Ga", "space_group": "P6_3/mmc", "property": "relaxed structure and formation energy", "method": {"name": "r²SCAN", "program": "dft", "known_error": "On alloys and other crystals with few anions or none in our tests, it missed measured formation enthalpies by 0.05 eV per atom and volumes by 1.5% on average. Its competing phases and elements may have used any of our builds. Put on one zero, their energies agreed within 0.13 meV per atom in nine of ten, but about one magnetic run in fifty ended in another state."}, "notes": ["A learned potential took the relaxation's first steps, and DFT finished it. No distortion of lower symmetry was looked for, except any that an order of spins or orbitals brings, so the crystal may be unstable against one.", "The values with spin–orbit coupling rest on a further run, with no atom moved. All the others leave it out.", "The hull is built from a list of measured and predicted phases of these elements, in the same method. Most of those were relaxed by a learned potential and then loosely by DFT, which in a few left the potential's cell as it was.", "In our tests the cohesive energies of 22 transition metals missed by 0.4 eV per atom on average, and a compound carries its elements' errors in proportion.", "The states at the Fermi level are averaged over about 0.1 eV.", "A label such as Hf1 counts that element's sites, in the structure's order.", "The formation energy is relative to hcp Hf and α-Ga."], "structure": {"cell": {"a": 4.788, "c": 5.804}, "sites": [["Hf", "2a", 0, 0, 0], ["Hf", "2c", "1/3", "2/3", 0.25], ["Ga", "2d", "1/3", "2/3", 0.75]], "relaxed_in": "r²SCAN", "before_relaxation": {"source": "a calculated one from the Alexandria database", "space_group": "P6_3/mmc", "cell": {"a": 4.811, "c": 5.836}, "sites": [["Hf", "2a", 0, 0, 0], ["Hf", "2c", "1/3", "2/3", 0.25], ["Ga", "2d", "1/3", "2/3", 0.75]]}}, "values": {"formation_energy_eV_per_atom": -0.367, "energy_above_hull_meV_per_atom": 99, "cohesive_energy_eV_per_atom": 5.55, "band_gap_eV": 0.0, "states_at_fermi_level_per_eV_per_atom": 0.88, "unenhanced_sommerfeld_coefficient_mJ_per_K2_per_mol_of_atoms": 2.06, "density_g_per_cm3": 12.3, "volume_Å3_per_atom": 19.21, "magnetic_order": "none", "formation_energy_with_spin_orbit_eV_per_atom": -0.366, "band_gap_with_spin_orbit_eV": 0.0, "states_at_fermi_level_with_spin_orbit_per_eV_per_atom": 0.88, "dimensions_of_bonding": 3, "is_polar": false, "nearest_neighbours_Å": {"Hf–Ga": 2.76, "Hf–Hf": 2.9}, "neighbours": {"Hf1": "8 Hf (2 at 2.90 and 6 at 3.12 Å) and 6 Ga at 3.12 Å", "Hf2": "5 Ga (3 at 2.76 and 2 at 2.90 Å) and 6 Hf at 3.12 Å", "Ga": "11 Hf (3 at 2.76, 2 at 2.90 and 6 at 3.12 Å)"}, "lowest_mixture_of_other_formulas": [{"formula": "Hf5Ga3", "space_group": "P6_3/mcm", "share_of_atoms": 0.889, "formation_energy_eV_per_atom": -0.513, "structure_is_from": "the Materials Project"}, {"formula": "Hf", "share_of_atoms": 0.111}], "energy_above_that_mixture_meV_per_atom": 89}, "measured": ["Measured on GaHf2 (C16 (Al2Cu type), I4/mcm): band gap 0 eV (a metal, no gap).", "Measured on Hf2Ga (I4/mcm): volume 19.74 Å³/atom (diffraction)."], "notes_on_the_results": {"notes": ["The crystal lies 99 meV per atom above another structure of this formula, a measured one (COD 1524524) in space group I4/mcm. That structure has a formation energy of −0.466 eV per atom and 19.6 Å³ per atom, and is listed with 6 atoms in its primitive cell. On its own mesh of k-points, that structure's gap is zero in r²SCAN.", "The relaxed crystal is itself among the listed phases, one built by analogy with a form of Ti₂Ga.", "No lower state came from starting with parallel or opposed spins."]}, "run_times": {"relaxation_and_ground_state": ["The learned potential PET-MAD, first guess at the structure, which DFT may not use (6 atoms): 11 s on 4 vCPUs (AMD EPYC).", "r²SCAN single point, 12 runs (6 atoms): from 9 s (384 k-points, light settings) to 32 s (384 k-points, spin-polarised, light settings) on 4 vCPUs (Intel Xeon), summing to 3.5 min.", "r²SCAN single point, 4 runs (12 atoms, 192 k-points, spin-polarised, light settings): 10 to 18 s each on 16 vCPUs, summing to 59 s.", "r²SCAN relaxation (6 atoms, 448 k-points, 4 steps): 15 s on 4 vCPUs (Intel Xeon).", "r²SCAN single point with band energies (6 atoms, 448 k-points, bands at 176 k-points): 20 s on 4 vCPUs (Intel Xeon).", "r²SCAN single point with density of states (6 atoms, 180 k-points, 1,440-point k-mesh for the density of states): 16 s on 4 vCPUs (Intel Xeon).", "r²SCAN+SOC single point with density of states (6 atoms, 180 k-points, 1,440-point k-mesh for the density of states): 23 s on 16 vCPUs (Intel Xeon).", "Together these used 40 vCPU-minutes."]}}